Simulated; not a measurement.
{"formula": "Ca2(CN2)F2", "space_group": "P-3m1", "property": "lattice thermal conductivity", "of": {"temperature_K": 300}, "method": {"name": "the phonons' Boltzmann equation with three-phonon, four-phonon and isotope scattering, and wave-like tunnelling between branches, on forces from r²SCAN", "program": "The DFT code, phono3py 4.13 and FourPhonon 1.3, with our own scripts for the force constants", "known_error": "In our test of r²SCAN near 300 K on 44 crystals that are bonded in three dimensions, it lay typically 13% above single crystals' measured values and 50% above polycrystals', and one in ten was off by a factor of 2."}, "notes": ["The crystal is taken as perfectly ordered, and any mixing of its elements on one kind of site, as in a solid solution, would usually lower the conductivity, and greatly if their masses differ widely.", "The conductivity is a mean over directions, for the perfect lattice as it is at 0 K, whether or not that survives to this temperature.", "The force constants were fitted to the forces in 114 randomly displaced supercells, with Born charges found by perturbation theory with r²SCAN.", "The strongest bonds set the cubic forces' share, which says little of a loosely held atom.", "The carriers' medians are weighted by the heat that each mode carries, and that of the free path needn't be the product of the other two. These medians follow whichever modes still carry the heat, so more scattering can raise them.", "Branches are counted from the lowest at each wavevector.", "The phonons' mesh has 1,575 wavevectors, and a listed mode's share of the heat is that of all its equivalent wavevectors together. The modes nearest Γ also stand for the longer waves that the mesh misses, so their shares, and those of the lowest frequencies, depend on the mesh. The four-phonon rates are sampled at random, so the lifetime and share of a mode that is scattered mostly that way can be far off.", "Tunnelling between branches is in the conductivity, and is left out of the shares of the heat and of the medians.", "Wavevectors q are in the reciprocal axes of the conventional cell.", "The remaining notes are on the crystal's structure and ground state.", "The gap in r²SCAN is typically 20 to 30% too narrow, by our tests."], "values": {"conductivity_W_per_m_K": 7.2, "conductivity_by_axis_W_per_m_K": {"a": 8.4, "b": 8.4, "c": 4.8}, "isotopically_pure_conductivity_W_per_m_K": 7.3, "conductivity_in_100_nm_grains_W_per_m_K": 6.0, "conductivity_by_axis_within_one_100_nm_grain_W_per_m_K": {"a": 7.0, "b": 7.0, "c": 4.1}, "frequency_below_which_heat_is_carried_in_100_nm_grains_cm-1": {"50%": 129, "90%": 245}, "percent_of_heat_by_the_lowest_three_branches_in_100_nm_grains": 60, "lattice_thermal_diffusivity_mm2_per_s": 3.2, "isochoric_heat_capacity_MJ_per_m3_K": 2.23, "heat_carriers": {"median_free_path_nm": 11, "median_speed_km_per_s": 3.4, "median_lifetime_ps": 3.0, "percent_of_heat_capacity_that_carries_half_the_heat": 4.4}, "frequency_below_which_heat_is_carried_cm-1": {"50%": 115, "90%": 237}, "percent_of_heat_by_frequency_cm-1": {"0 to 50": 18, "50 to 100": 26, "100 to 150": 22, "150 to 200": 16, "200 to 250": 11, "250 to 300": 5, "over 300": 2}, "percent_of_heat_by_branch": {"1": 22, "2": 24, "3": 19, "4": 9, "5": 8, "6": 4, "7 to 21": 13}, "modes_that_carry_the_most_heat": [{"branch": 3, "at": "q = (1/15, 0, 0)", "equivalent_wavevectors": 6, "frequency_cm-1": 45, "speed_km_per_s": 6.5, "lifetime_ps": 18, "percent_of_heat": 3.3}, {"branch": 2, "at": "q = (1/15, 0, 0)", "equivalent_wavevectors": 6, "frequency_cm-1": 25, "speed_km_per_s": 3.6, "lifetime_ps": 37, "percent_of_heat": 2.1}, {"branch": 3, "at": "q = (1/15, 0, 1/7)", "equivalent_wavevectors": 6, "frequency_cm-1": 57, "speed_km_per_s": 6.2, "lifetime_ps": 10, "percent_of_heat": 1.5}, {"branch": 1, "at": "q = (1/15, 0, 0)", "equivalent_wavevectors": 6, "frequency_cm-1": 15, "speed_km_per_s": 2.8, "lifetime_ps": 36, "percent_of_heat": 1.2}, {"branch": 3, "at": "q = (1/15, 1/15, 1/7)", "equivalent_wavevectors": 12, "frequency_cm-1": 84, "speed_km_per_s": 6.1, "lifetime_ps": 4.7, "percent_of_heat": 1.1}, {"branch": 2, "at": "q = (1/15, 1/15, 1/7)", "equivalent_wavevectors": 12, "frequency_cm-1": 46, "speed_km_per_s": 3.6, "lifetime_ps": 13, "percent_of_heat": 1.0}, {"branch": 3, "at": "q = (0, 1/15, 1/7)", "equivalent_wavevectors": 6, "frequency_cm-1": 59, "speed_km_per_s": 6.3, "lifetime_ps": 6.8, "percent_of_heat": 1.0}, {"branch": 3, "at": "q = (1/15, 1/15, 0)", "equivalent_wavevectors": 6, "frequency_cm-1": 77, "speed_km_per_s": 6.3, "lifetime_ps": 7.0, "percent_of_heat": 0.9}], "heat_capacity_weighted_anharmonic_linewidth_percent_of_frequency": 1.9, "cubic_forces_at_classical_thermal_displacements_percent_of_harmonic": 17, "four_phonon_percent_of_heat_carrying_phonons_scattering": 24, "tunnelling_percent_of_conductivity": 5}, "structure": {"cell": {"a": 3.751, "c": 8.11}, "sites": [["Ca", "2d", "1/3", "2/3", 0.3005], ["C", "1a", 0, 0, 0], ["N", "2c", 0, 0, 0.1514], ["F", "2d", "1/3", "2/3", 0.5953]], "relaxed_in": "r²SCAN", "starting_structure": "a calculated one, made by putting other elements into a structure from the Materials Project or the Crystallography Open Database and relaxing it with the learned potential PET-OMat"}, "ground_state": {"method": "r²SCAN", "program": "dft", "energy_above_hull_meV_per_atom": 11, "magnetic_order": "none"}, "notes_on_the_results": {"notes": ["The conductivity would be 39% higher without four-phonon scattering, and 3% lower in the relaxation-time approximation.", "Our own correction for the longest sound waves, which phono3py's mesh samples poorly, gives 6% of the conductivity.", "The grains' walls are taken to scatter every phonon. The conductivity in grains includes 0.36 W/(m K) of tunnelling, which was calculated again with the walls' scattering added to the modes' widths. The values by axis within one grain include tunnelling.", "Tunnelling isn't calculated again for the mean values without four-phonon scattering and with one isotope of each element, but is held at 0.36 W/(m K).", "By the fitted force constants, the lowest optical mode at Γ is 107 cm⁻¹, moving the atoms mostly perpendicular to c, with 63% of its kinetic energy on Ca, 27% on N and 10% on F; and the lowest mode of the waves that double the cell, at A, is 36 cm⁻¹, moving the atoms mostly perpendicular to c, with 54% of its kinetic energy on Ca, 26% on F and 20% on N. Under 40 cm⁻¹ the fit can be off by tens of cm⁻¹, and can hide a weak instability. A mode can be low because its atoms are heavy, so these shares needn't show which atom is held most loosely. But a separate calculation by frozen waves gave 23 cm⁻¹ for the lowest mode of the waves that double the cell. So at least one of the two calculations is off there, and the conductivity may be too.", "A separate calculation of its harmonic spectrum, by frozen waves, found no imaginary mode at its own wavevectors."]}, "run_times": {"this_property": ["Drawing of randomly displaced supercells: 1 s on 4 vCPUs (Intel Xeon).", "r²SCAN single point, 118 runs: from 5 s (28 atoms, 8 k-points) to 18 s (35 atoms, 12 k-points) on 4 vCPUs, summing to 21 min.", "r²SCAN DFPT permittivity and Born charges with their ground state (7 atoms, 108 k-points, further k-points of its own for the field's response): 11 s on 4 vCPUs (AMD EPYC).", "phono3py and FourPhonon, phonon Boltzmann transport with three-phonon scattering and randomly sampled four-phonon processes, after a fit of force constants to given forces (7 atoms, 1,575 three-phonon q-points): 4.4 min on 16 vCPUs (Intel Xeon).", "Together these used 2.6 vCPU-hours."]}}